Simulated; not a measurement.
{"formula": "SrCa2BiN", "space_group": "P4/mmm", "property": "band gap", "method": {"name": "HSE06, without phonons or spin–orbit coupling, but for the values that name the coupling", "program": "dft", "known_error": "In our tests on 56 compounds of Tl, Pb or Bi, HSE06 without spin–orbit coupling missed the measured gap by 0.5 eV on average, and was usually too wide."}, "notes": ["The change that spin–orbit coupling makes to the gap is from HSE06 made self-consistent with it.", "The gap with the coupling is the one to compare with measurement.", "In our tests on 16 gaps under 4 eV, HSE06 with the coupling was 0.2 eV narrower than measured on average, and it can be 1 eV narrower in an ionic crystal.", "The remaining notes are on the crystal's structure and ground state.", "The ground state's two gaps alone don't show whether spin–orbit coupling has inverted the bands."], "caution": "Some of these results are doubtful; see the notes after them.", "values": {"band_gap_eV": 0.83, "gap_type": "direct", "valence_top_at": "Γ", "conduction_bottom_at": "Γ", "least_direct_gap_eV": 0.83, "band_gap_with_spin_orbit_eV": 0.36, "least_direct_gap_with_spin_orbit_eV": 0.36}, "structure": {"cell": {"a": 4.905, "c": 5.155}, "sites": [["Sr", "1a", 0, 0, 0], ["Ca", "2e", 0, 0.5, 0.5], ["Bi", "1c", 0.5, 0.5, 0], ["N", "1b", 0, 0, 0.5]], "relaxed_in": "r²SCAN+rVV10", "starting_structure": "a calculated one from the Alexandria database"}, "ground_state": {"method": "r²SCAN+rVV10", "program": "dft", "energy_above_hull_meV_per_atom": 20, "band_gap_eV": 0.48, "band_gap_with_spin_orbit_eV": 0.18, "magnetic_order": "none"}, "notes_on_the_results": {"notes": ["In so narrow a gap the coupling may have inverted the bands, which this calculation doesn't check."]}, "run_times": {"this_property": ["HSE06 single point (5 atoms, 128 k-points): 11 s on 16 vCPUs (AMD EPYC).", "HSE06+SOC single point (5 atoms, 128 k-points): 60 s on 16 vCPUs (AMD EPYC).", "HSE06+SOC single point with band energies, 2 runs (5 atoms, 128 k-points, bands at 3 k-points): 1.8 min each on 16 vCPUs (AMD EPYC).", "Together these used 77 vCPU-minutes."]}}